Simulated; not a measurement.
{"subject": "Diffusion of one Cu adatom on Cu(111) with Al in a quarter of its top layer", "series": ["Adatoms on Cu(111) with Al in a quarter of its top layer, in which the adatom changes", "Cu adatoms on Cu(111), with a solute in a quarter of its top layer, in which the solute changes"], "substrate": "The cell has Al₄Cu₆₀ and one adatom, in 10.07 × 10.07 Å at 60°, and is 21.7 Å high. It was cut from the fcc crystal (a = 3.561 Å in r²SCAN+rVV10), with close-packed rows along x, and its lowest 32 atoms are held. The added element's arrangement is a chosen model, p(2×2), and wasn't compared with others, such as mixed, clustered or misfitted ones. The clean slab was relaxed in each semilocal method, also from one random shake, which found nothing lower by over 0.02 eV. No other reconstruction was tried, whatever the real face does.", "method": {"r²SCAN+rVV10": "Plane-wave PAW in the DFT code, with a cutoff of 450 eV (the middle of a smooth one), 3 × 3 k-points centred on Γ, Gaussian smearing of 0.15 eV extrapolated to zero, and a dipole correction. Sites and saddles were run without spin, unless a test of each found a lower magnetic state. Each site and saddle is converged to 0.03 eV/Å on DFT's own forces, and each saddle's DFT curvature along its path is negative or nearly zero, unless a doubt says otherwise. Forces had an SCF tolerance of 1e-6 eV an atom, which is looser than the default. Each energy had the default, and the program's search for lower electronic states.", "PBEsol": "Converged in the same way at its own lattice constant (+0.1%), with a cutoff of 420 eV. Its points began at r²SCAN+rVV10's, and it had no search of its own for other sites or paths.", "RPBE": "Converged in the same way at its own lattice constant (+3.2%), with a cutoff of 420 eV. Its points began at r²SCAN+rVV10's, and it had no search of its own for other sites or paths.", "search": "The learned potential PET-MAD-S v1.6.0, corrected to this case's 11 r²SCAN+rVV10 points, proposed the structures. From 10 unlike places it found 2 sites and traced 1 path between sites, and 5 exchanges with one surface atom, of which DFT followed the lowest if it came within about 0.6 eV of the hops. Every energy here is DFT's, but which sites a saddle joins, and the stability of each point in other directions, rest on that corrected potential. An exchange that DFT didn't follow can still end far below the adatom's lowest site.", "left_out": "The energies have no zero-point or thermal part, and no spin–orbit coupling. The cell is neutral, and the surface has no defects but those named."}, "known_errors": ["No measurement on a strained, capped, alloyed or partly covered metal was compared. Against 87 measured barriers on flat faces, mostly of metals, r²SCAN+rVV10's median error is 26% (0.08 eV), more often too high than too low, which misses our mark of 20%. Between cases that share an adatom or a substrate and differ by over 0.1 eV, it has the right order in 169 of 186 pairs, with a mean error of 47% of the mean difference. The measurements have errors too, and those of different laboratories sometimes differ severalfold. On the 67 that all three have, the median errors are 25% in r²SCAN+rVV10, 26% in PBEsol and 19% in RPBE.", "Against 26 measured adsorption energies of metal atoms, nearly all on metals, r²SCAN+rVV10's median error is 26% (0.53 eV; always guessing the measured median gives 15%), and it binds too strongly in 21. That misses our mark of 10%.", "A harder search from other starts, begun on another potential, was made for 24 random cases of this sort. It changed none of 31 barriers by over 0.03 eV, and 2 more had a value in only one of the searches. Rearranged structures are only met by chance, and it met one over 0.1 eV below the usual search's lowest in 1 of those cases. In one its lowest site was 1.6 eV (20%) higher.", "In 15 random cases on flat metals, two more layers with a finer k-mesh and more vacuum changed barriers by a mean of 0.01 eV (2% of their mean size) and at most 0.03 eV, and adsorption energies by a mean of 0.04 eV (1% or less of their mean size) and at most 0.14 eV. In 1 case the larger cell gave no barrier. In one more the two cells' lowest sites were unlike structures, 2.8 eV apart.", "In 11 random cases on flat metals, a wider cell changed barriers by a mean of 0.01 eV (3% of their mean size) and at most 0.07 eV, and adsorption energies by a mean of 0.04 eV (1% of their mean size) and at most 0.11 eV. In one more the two cells' lowest sites were unlike structures, 1.1 eV apart."], "meanings": "An adsorption energy is from the clean slab and the free atom, and is negative where the atom binds. A barrier for hopping is the highest saddle on the lowest route that was found from the adatom's lowest site to a copy of it, less that site's energy. A structure counts as rearranged, and not as a site, if an atom of the slab has left its place, or if the adatom lies over 2 Å below where it would touch the slab from above (by covalent radii).", "energies_eV": {"barrier for hopping, in the easiest direction": {"r²SCAN+rVV10": 0.192, "PBEsol": 0.193, "RPBE": 0.082}, "adsorption energy": {"r²SCAN+rVV10": -3.188, "PBEsol": -3.153, "RPBE": -2.342}}, "agreement_between_methods": ["The barrier for hopping spans 0.111 eV among these 3 methods, or 71% of their mean size.", "The adsorption energy spans 0.846 eV among these 3 methods, or 29% of their mean size.", "They agree on the sign of each energy that more than one of them gives."], "rates_per_second": {"about": "At 25, 100, 250 and 400 °C, for crossing one copy of that saddle from the site that its barrier counts from, by transition-state theory with no tunnelling or recrossing. Every method takes r²SCAN+rVV10's prefactors, which treat the adatom alone, on a held slab, as a quantum harmonic oscillator. The prefactors haven't been checked against measurements, and an error of 0.1 eV in a barrier changes a rate 49-fold at 25 °C and 5.6-fold at 400 °C.", "hopping, in the easiest direction": {"prefactor": "2.0e12, 2.0e12, 2.0e12, 2.0e12 (from vibrations of 2.6, 2.6 and 5.8 THz at the site, and 3.6 and 5.8 THz across the saddle)", "note": "The barrier is under 3 kT from 100 °C in RPBE. The motion is then no longer by separate hops, and the rate is only a scale.", "r²SCAN+rVV10": "1.1e9, 5.0e9, 2.8e10, 7.1e10", "PBEsol": "1.1e9, 4.8e9, 2.7e10, 7.0e10", "RPBE": "8.1e10, 1.5e11, 3.2e11, 4.8e11", "fastest_over_slowest": "75, 32, 12, 6.8"}}, "routes_in_r²SCAN+rVV10": {"barrier for hopping, in the easiest direction": "Routes of this height span the whole plane. On the corrected potential one of them has 2 moves, of 2.9 and 2.9 Å, and advances by (-2.5, 4.4) Å."}, "sites_and_saddles_in_r²SCAN+rVV10": {"lowest site": {"place": "an hcp hollow (above an atom of the second layer)", "nearest_neighbours_A": "3 Cu at 2.35", "height_over_the_clean_slab's_outermost_atom_A": 1.68, "most_displaced_atom_of_the_slab": "Cu, by 0.04 Å", "adatom's_Bader_charge_e": 0.05, "adatom's_Hirshfeld_moment_muB": 0.0, "change_in_the_work_function_eV": -0.4, "atoms_around_the_adatom_A": "Cu 0.00 0.00 0.00; Cu 0.00 -1.49 -1.81; Cu -1.29 0.75 -1.81; Cu 1.29 0.75 -1.81; Al -2.51 -1.45 -1.65; Al 2.51 -1.45 -1.65; Al 0.00 2.90 -1.65; Cu 0.00 0.00 -3.89"}, "saddle of the hop": {"energy_over_the_lowest_site_eV": 0.192, "place": "0.2 Å from a bridge", "nearest_neighbours_A": "1 Cu at 2.27, 1 Al at 2.34", "height_over_the_clean_slab's_outermost_atom_A": 1.71, "most_displaced_atom_of_the_slab": "Cu, by 0.14 Å", "adatom's_Bader_charge_e": -0.27, "adatom's_Hirshfeld_moment_muB": 0.0, "change_in_the_work_function_eV": -0.41, "adatom's_rough_share_of_the_motion_along_the_path": 0.97, "atoms_around_the_adatom_A": "Cu 0.00 0.00 0.00; Cu -0.56 -1.02 -1.94; Al 0.78 1.30 -1.78; Cu -1.74 1.20 -1.72; Cu 1.96 -0.93 -1.74; Cu -3.05 -0.95 -1.82; Cu 0.75 -3.14 -1.83; Cu -0.52 3.44 -1.84; Cu -0.51 0.51 -3.90; Cu 3.29 1.24 -1.85; Al -1.78 -3.14 -1.70"}, "other site 1": {"energy_over_the_lowest_site_eV": 0.025, "place": "an fcc hollow (above no atom of the second layer)", "nearest_neighbours_A": "3 Cu at 2.35", "height_over_the_clean_slab's_outermost_atom_A": 1.67, "most_displaced_atom_of_the_slab": "Al, by 0.04 Å", "adatom's_Bader_charge_e": 0.04, "adatom's_Hirshfeld_moment_muB": 0.0, "change_in_the_work_function_eV": -0.37, "atoms_around_the_adatom_A": "Cu 0.00 0.00 0.00; Cu 0.00 1.49 -1.81; Cu 1.29 -0.75 -1.81; Cu -1.29 -0.75 -1.81; Al 2.51 1.45 -1.63; Al 0.00 -2.90 -1.63; Al -2.51 1.45 -1.63; Cu 1.26 0.73 -3.86; Cu -1.26 0.73 -3.86; Cu 0.00 -1.45 -3.86"}}, "clean_surface": {"work_function_eV": {"r²SCAN+rVV10": 4.86, "PBEsol": 4.82, "RPBE": 4.56}, "top_layer's_d_band_centre_from_the_Fermi_level_eV": {"r²SCAN+rVV10": {"Cu": -2.85}}}, "free_atom": {"moment_muB": {"r²SCAN+rVV10": 1.0, "PBEsol": 1.0, "RPBE": 1.0}}, "run_times": ["r²SCAN+rVV10 relaxation of a bulk metal in the DFT code (1 atoms): 8 s on 8 vCPUs (AMD EPYC).", "r²SCAN+rVV10 relaxation of a clean slab (64 atoms): 262 s on 16 vCPUs (AMD EPYC).", "search for sites and paths on the learned potential PET-MAD-S v1.6.0 (65 atoms): 236 s on 8 vCPUs (AMD EPYC).", "r²SCAN+rVV10 single points that steer the search in the DFT code, 2 runs (65 atoms): 76 to 97 s each on 16 vCPUs (AMD EPYC).", "search for sites and paths on the learned potential PET-MAD-S v1.6.0, corrected to the DFT points so far, 3 runs (65 atoms): 53 to 205 s each on 8 vCPUs (AMD EPYC).", "r²SCAN+rVV10 points that settle a minimum, and its search for lower states, in the DFT code, 2 runs (65 atoms): 257 to 265 s each on 16 vCPUs (AMD EPYC).", "r²SCAN+rVV10 points that settle a saddle, and its search for lower states, in the DFT code (65 atoms): 380 s on 16 vCPUs (AMD EPYC).", "r²SCAN+rVV10 single point of a clean slab, with the search for lower states, in the DFT code (64 atoms): 250 s on 16 vCPUs (AMD EPYC).", "r²SCAN+rVV10 states of a free atom in the DFT code (1 atoms): 31 s on 8 vCPUs (AMD EPYC).", "r²SCAN+rVV10 single points for the adatom's vibrations in the DFT code, 2 runs (65 atoms): 130 to 138 s each on 16 vCPUs (AMD EPYC).", "PBEsol relaxation of a bulk metal in the DFT code (1 atoms): 7 s on 8 vCPUs (AMD EPYC).", "PBEsol relaxation of a clean slab, 2 runs (64 atoms): 14 to 138 s each on 16 vCPUs (AMD EPYC).", "PBEsol single point of a clean slab, with the search for lower states, in the DFT code (64 atoms): 131 s on 16 vCPUs (AMD EPYC).", "PBEsol states of a free atom in the DFT code (1 atoms): 11 s on 8 vCPUs (AMD EPYC).", "PBEsol points that settle a minimum, and its search for lower states, in the DFT code, 2 runs (65 atoms): 122 s each on 16 vCPUs (AMD EPYC).", "PBEsol points that settle a saddle, and its search for lower states, in the DFT code (65 atoms): 153 s on 16 vCPUs (AMD EPYC).", "RPBE relaxation of a bulk metal in the DFT code (1 atoms): 6 s on 8 vCPUs (AMD EPYC).", "RPBE relaxation of a clean slab, 2 runs (64 atoms): 16 to 191 s each on 16 vCPUs (AMD EPYC).", "RPBE single point of a clean slab, with the search for lower states, in the DFT code (64 atoms): 143 s on 16 vCPUs (AMD EPYC).", "RPBE states of a free atom in the DFT code (1 atoms): 11 s on 8 vCPUs (AMD EPYC).", "RPBE points that settle a minimum, and its search for lower states, in the DFT code, 2 runs (65 atoms): 173 to 174 s each on 16 vCPUs (AMD EPYC).", "RPBE points that settle a saddle, and its search for lower states, in the DFT code (65 atoms): 161 s on 16 vCPUs (AMD EPYC)."]}